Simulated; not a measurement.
{"defect": "a vacancy of Si", "place": "3.0 Å into the Si from interface 1, the upper (001) face of Si under Al₂O₃", "stack": "Al₂O₃ on Si(001)", "series": ["the Si vacancy in a stack of Al₂O₃ on Si(001), by its depth at interface 1, the upper (001) face of Si under Al₂O₃"], "model": "The clean cell has 255 atoms and is 10.9 × 10.9 Å in the plane. It repeats 17 Å of Si and 15 Å of amorphous Al₂O₃, with no vacuum. The cell is a periodic stack of 17 Å of Si(001), at its own r²SCAN lattice in the plane, and 15 Å of amorphous Al₂O₃, of about 3.2 g/cm³. The channel's two faces have 24 Si–O and 4 Si–H bonds, and 2 Si–Si between their own atoms. The film has just enough oxygen to close every shell. The learned potentials NEP89 and PET-MAD melted the film and cooled it over about 110 ps, with restraints that kept the faces' chosen bonds, the layers and a small dipole, and kept it from crystallising. It was chosen from several such quenches for a clean gap and a weak field in the channel, in r²SCAN. r²SCAN made and undid 12 defects in it, to let it settle, and relaxed its atoms and its period. A real interface has many local structures, and this is only one model. The disorder of so small a cell leaves a built-in field of about 0.7 V/nm in the film, in HSE06, which shifts its levels with depth.", "method": "Plane-wave PAW DFT in our DFT code, with waves that fade out about a cutoff of 510 eV and end at 561, the one k-point (¼, ¼, ¼) and 0.01 eV of Gaussian smearing. The meta-GGA r²SCAN and the screened hybrid HSE06 each relaxed all the atoms, at a fixed lattice. The learned potential PET-MAD, which knows no charge, relaxed 68 starts near this site and proposed 28 forms. Rough neutral single points, and then the relaxed states' orbitals, suggested which charges could be stable with the Fermi level between about -0.2 and 1.4 eV on HSE06's scale below. No charge past ±4 was tried, nor past ±2 in a cell that differs from the clean one only by an O atom or an added H. r²SCAN relaxed the likeliest forms, and some that were built by rule, with the charge +4, +3, +2, +1, 0, −1, −2, −3 or −4. In each charge that it held, it also relaxed any new form among the lowest two that another learned potential found from those forms and 32 or more distortions. That search had two rounds, whose starts and forms are counted together, repeats included. The second had more and other distortions, and handed up to twice as many forms to r²SCAN. In the end, in the model of the images, one Gaussian and its dipole were replaced, unless that gave a lower energy, by three Gaussian charges of either sign, at the defect's centre and 4 Å above and below it, which add up to its own and are fitted to the far atoms' potential. The forms were then ranked again. HSE06 relaxed the lowest of them and further starts, with the charge +2, +1, 0, −1, −2, −3 or −4. Each charge's lowest state was then solved again, in every functional, with a free spin and a search for lower electronic states. A charge counts only if it stays at the defect. Its periodic images are removed by this study's own solution of Komsa and Pasquarello's model, with a Gaussian charge and a fitted dipole between layers of calculated permittivity, lined up at the far atoms. As a check, HSE06 relaxed each state again in a cell of twice the area, without that search. A layer's band edges are calculated apart, in the same functional on a k-mesh, and lined up by the potential at its inner atoms. They are the bulk material's, and lack a thin layer's confinement, though a monolayer's are those of the lone sheet. A crystal's have r²SCAN's shift from spin–orbit coupling, which nothing else has, and a glass's lie in the tails of its bands. No energy has vibrations or temperature.", "known_errors": "Against 10 measured levels of dangling bonds at Si and SiC under SiO₂, HSE06 was 0.58 eV off on average (28% of the gap). That failed our check, as it did no better between like cases than predicting no change. On Si its +1/0 levels were on average 0.31 eV too low (28%), and its 0/−1 levels 0.13 eV too high (12%). On SiC those of a C adatom over a second-layer C, which may not be the measured centre, were 2.01 eV too high (62%). Against 46 measured levels of main-group defects in bulk crystals, placed in the middle of such stacks' channels, HSE06 gave a value for 43, and was 0.13 eV off on average (7% of the gap). That missed our marks, but beat predicting no change between like cases. Against 24 measured levels of transition metals placed likewise, HSE06 was 0.18 eV off on average (13% of the gap). That passed our check. Against 9 measured levels in insulators, which are less surely assigned, HSE06 gave a value for 7, and was 0.54 eV off on average (8% of the insulator's calculated gap), mostly too low. That missed our marks, but beat predicting no change between like cases. Against 36 measured valence offsets at insulators, HSE06 was 0.73 eV off on average (36% of their size), mostly too low. That missed our marks, but beat predicting no change between like cases. HSE06's isotropic hyperfine couplings were a median of 22% from 9 measured ones. That missed our marks, but beat predicting no change between like cases. This stack's HSE06 barrier for holes from Si into amorphous Al₂O₃, as a mean over its interfaces, is 0.44 eV (14%) under the median of 4 laboratories' measurements, which span 0.8 eV. This stack's HSE06 barrier for electrons from the valence edge of Si into amorphous Al₂O₃, as a mean over its interfaces, is 0.74 eV (22%) under the median of 2 laboratories' measurements. A 4×4 k-mesh moved r²SCAN's formation energies of seven defects by up to 0.03 eV (about 1%) in a stack on Si that is 12 Å wide, and a Si vacancy's by 0.18 eV (about 5%) in one of 11 Å. The search for forms had one round unless the method says two, and it can miss a lower one, above all in a glass. After one round, a harder search put some charge over 0.1 eV lower in r²SCAN in 18 of 70 random defects, by 0.55 eV on average (19% of those formation energies) and up to 1.3. After two, a third round did so in 8 of 50 others, by 0.47 eV on average (23% of those formation energies) and up to 1.0. A state with fewer than two unpaired electrons had our DFT code's light search for lower electronic states, and its standard one lowered none of 180 such states. In 139 defects, VASP's r²SCAN levels on the same structures differed by 0.02 eV on average (0.8% of the first layer's HSE06 gap).", "notes": ["In r²SCAN charge 0 lies 1.05 eV lower, by its relaxation alone, once the defect has moved to a site nearby, which isn't counted here.", "In HSE06 these atoms have left their sites in the clean stack, by up to 2.3 Å: in charge 0, Si94. The energies and levels of such a charge include that rearrangement.", "In charge −1 the atoms ended in different forms in HSE06 and r²SCAN, so part of their difference is one of structure.", "A cell of twice the area moves HSE06's energy of charge 0 by +0.26 eV, so the values aren't converged to better than that.", "At a level outside the gap of Si, one of the two charges would in time give its carrier to those bands. It stays at the defect here, since this thin cell's gap is wider or its own atoms hold it."], "conventions": "Edges, levels and orbitals count from each functional's own valence edge of Si, where that layer comes nearest to the defect. A formation energy has the Fermi level there, and exchanges atoms with Si. A solid element has its r²SCAN structure, a dense k-mesh, and no spin unless it's Cr, Mn, Fe, Co or Ni. Atoms keep their numbers in the clean stack. The near atoms' places count from the defect's centre, with z across the layers. Each is at its periodic image nearest that, so a bond may cross the cell's edge. An IAO charge is an atom's charge in our DFT code's intrinsic atomic orbitals. A distortion includes any shift of whole layers against each other, which so small a cell can exaggerate.", "the_site_in_the_clean_stack_in_HSE06": {"atoms": [{"atom": "Si86", "bonds_angstrom": ["Si 2.365", "Si 2.375", "Si 2.393", "Si 2.410"], "bond_angles_degrees": [106.1, 106.2, 110.2, 111.1, 111.4, 111.6], "iao_charge": 0.0}], "distances_between_its_neighbours_angstrom": [3.79, 3.81, 3.91, 3.94, 3.96, 3.97]}, "band_edges_eV": {"HSE06": {"Si": {"valence": 0.0, "conduction": 1.13}, "amorphous Al₂O₃": {"valence": -2.19, "conduction": 3.24}}, "HISS": {"Si": {"valence": 0.0, "conduction": 1.41}, "amorphous Al₂O₃": {"valence": -2.63, "conduction": 3.88}}, "TASK": {"Si": {"valence": 0.0, "conduction": 1.0}, "amorphous Al₂O₃": {"valence": -1.86, "conduction": 4.26}}, "r²SCAN": {"Si": {"valence": 0.0, "conduction": 0.76}, "amorphous Al₂O₃": {"valence": -1.59, "conduction": 2.78}}, "G₀W₀ from HSE06, in the bulk crystal, on HSE06's scale, with no like correction to the defect's levels": {"known_error": "G₀W₀'s edges aren't shown to be better than the hybrids'. It has no vertex terms or vibrations, its gap of Si is 1.41 eV, or 26% over the 1.12 measured at room temperature, and a start from r²SCAN made seven crystals' gaps 6 to 15% narrower.", "Si": {"valence": -0.55, "conduction": 0.86}}}, "lowest held charges as the Fermi level rises through the gap of Si": {"HSE06": ["0"], "HISS": ["0"], "TASK": ["0", "−2"], "r²SCAN": ["0"]}, "charge_transition_levels": [{"charges": "0/−1", "eV": {"HSE06": 1.39, "HISS": 1.64, "TASK": 1.12, "r²SCAN": 1.02}, "against Si": {"over the conduction edge": ["HSE06", "HISS", "TASK", "r²SCAN"]}, "in_HSE06": {"both_charges_can_be_the_lowest": false, "mass_weighted_distortion_angstrom_root_u": 15.7, "note": "The two charges differ in their bonds, so the distortion and any relaxation energy include that rebonding, which may have a barrier.", "from the edges of Si, eV": {"over_valence": 1.39, "under_conduction": -0.26}, "from the edges of amorphous Al₂O₃, eV": {"over_valence": 3.58, "under_conduction": 1.85}, "at the fixed atoms of charge −1": {"vertical_level_eV": 0.37, "relaxation_energy_eV": 1.02}, "eV in a cell of twice the area": 1.2}}, {"charges": "0/−2", "eV": {"HSE06": 1.2, "HISS": 1.56, "TASK": 0.96, "r²SCAN": 0.93}, "against Si": {"over the conduction edge": ["HSE06", "HISS", "r²SCAN"], "in the gap": ["TASK"]}, "in_HSE06": {"both_charges_can_be_the_lowest": true, "mass_weighted_distortion_angstrom_root_u": 16.2, "note": "The two charges differ in their bonds, so the distortion and any relaxation energy include that rebonding, which may have a barrier.", "from the edges of Si, eV": {"over_valence": 1.2, "under_conduction": -0.07}, "from the edges of amorphous Al₂O₃, eV": {"over_valence": 3.39, "under_conduction": 2.05}, "eV in a cell of twice the area": 1.13}}, {"charges": "−1/−2", "eV": {"HSE06": 1.0, "HISS": 1.48, "TASK": 0.8, "r²SCAN": 0.83}, "against Si": {"in the gap": ["HSE06", "TASK"], "over the conduction edge": ["HISS", "r²SCAN"]}, "in_HSE06": {"both_charges_can_be_the_lowest": false, "mass_weighted_distortion_angstrom_root_u": 6.5, "note": "The two charges differ in their bonds, so the distortion and any relaxation energy include that rebonding, which may have a barrier.", "from the edges of Si, eV": {"over_valence": 1.0, "under_conduction": 0.13}, "from the edges of amorphous Al₂O₃, eV": {"over_valence": 3.2, "under_conduction": 2.24}, "at the fixed atoms of charge −1": {"vertical_level_eV": 1.38, "relaxation_energy_eV": 0.38}, "at the fixed atoms of charge −2": {"vertical_level_eV": 0.67, "relaxation_energy_eV": 0.33}, "eV in a cell of twice the area": 1.06}}, {"charges": "−2/−3", "eV": {"HSE06": 1.79, "HISS": 1.92, "TASK": 1.6, "r²SCAN": 1.46}, "against Si": {"over the conduction edge": ["HSE06", "HISS", "TASK", "r²SCAN"]}, "in_HSE06": {"both_charges_can_be_the_lowest": true, "mass_weighted_distortion_angstrom_root_u": 9.7, "note": "The two charges differ in their bonds, so the distortion and any relaxation energy include that rebonding, which may have a barrier.", "from the edges of Si, eV": {"over_valence": 1.79, "under_conduction": -0.67}, "from the edges of amorphous Al₂O₃, eV": {"over_valence": 3.99, "under_conduction": 1.45}, "at the fixed atoms of charge −3": {"vertical_level_eV": 1.45, "relaxation_energy_eV": 0.34}, "eV in a cell of twice the area": 1.6}}], "U = E(q+1) + E(q−1) − 2E(q), in eV, by q": {"0": {"r²SCAN": 1.51}, "−1": {"HSE06": -0.39, "HISS": -0.16, "TASK": -0.32, "r²SCAN": -0.18}, "−2": {"HSE06": 0.79, "HISS": 0.44, "TASK": 0.8, "r²SCAN": 0.63}}, "charge_states": [{"charge": "0", "formation_energy_eV": {"HSE06": 3.52, "HISS": 3.93, "r²SCAN": 3.45}, "in_HSE06": {"net_spin_moment_mu_B": 0, "atoms": [{"atom": "Si77", "bonds_angstrom": {"Si94": 2.326, "Si70": 2.393, "Si69": 2.436, "Si80": 2.497}, "bond_angles_degrees": [100.0, 108.9, 110.8, 111.5, 112.0, 113.2], "iao_charge": 0.03, "iao_charge_in_the_clean_stack": 0.0}, {"atom": "Si94", "bonds_angstrom": {"Si77": 2.326, "Si95": 2.442, "Si85": 2.452}, "bond_angles_degrees": [98.3, 101.6, 114.8], "iao_charge": -0.1, "iao_charge_in_the_clean_stack": -0.1}, {"atom": "Si80", "bonds_angstrom": {"Si72": 2.335, "Si65": 2.347, "Si83": 2.443, "Si77": 2.497}, "bond_angles_degrees": [98.8, 100.6, 101.1, 103.9, 115.6, 137.6], "iao_charge": -0.03, "iao_charge_in_the_clean_stack": 0.01}, {"atom": "Si95", "bonds_angstrom": {"Si104": 2.405, "Si101": 2.406, "Si87": 2.422, "Si94": 2.442}, "bond_angles_degrees": [83.2, 99.1, 111.8, 114.5, 122.2, 128.1], "iao_charge": -0.14, "iao_charge_in_the_clean_stack": -0.14}, {"atom": "Si85", "bonds_angstrom": {"Si90": 2.336, "Si93": 2.337, "Si74": 2.428, "Si94": 2.452}, "bond_angles_degrees": [88.0, 93.4, 103.7, 110.0, 119.5, 142.8], "iao_charge": -0.04, "iao_charge_in_the_clean_stack": 0.01}, {"atom": "Si81", "bonds_angstrom": {"Si73": 2.351, "Si78": 2.354, "Si89": 2.367, "Si97": 2.397}, "bond_angles_degrees": [93.7, 94.5, 103.7, 110.8, 111.0, 140.8], "iao_charge": -0.02, "iao_charge_in_the_clean_stack": 0.01}, {"atom": "Si97", "bonds_angstrom": {"H108": 1.492, "Si98": 2.357, "Si91": 2.389, "Si81": 2.397}, "bond_angles_degrees": [81.3, 102.6, 111.9, 116.3, 117.0, 119.8], "iao_charge": 0.04, "iao_charge_in_the_clean_stack": 0.07}, {"atom": "Al132", "bonds_angstrom": {"O236": 1.828, "O164": 1.851, "O178": 1.911, "O198": 1.93, "O201": 1.941}, "iao_charge": 1.3, "iao_charge_in_the_clean_stack": 1.29}], "distances_across_the_defect_angstrom": {"Si77–Si94": 2.33, "Si94–Si95": 2.44, "Si77–Si80": 2.5, "Si77–Si95": 3.7, "Si94–Si80": 3.97, "Si80–Si95": 4.34}, "new_bonds_angstrom": {"Si77–Si80": 2.5, "Si77–Si94": 2.33, "Si81–Si97": 2.4, "Si85–Si94": 2.45, "Si94–Si95": 2.44}, "broken_bonds_angstrom": {"Si77–Si85": 3.61, "Si81–Si94": 4.17, "Si94–Si97": 3.91, "Al132–O186": 2.39}, "largest_move_of_a_host_atom_angstrom": {"within 5 Å": 2.26, "beyond": 0.35}, "localised_orbitals": [{"eV": -0.46, "spin": "both", "filling": 1.0, "share_on_the_near_atoms": 0.48, "largest_shares": {"Si94": 0.12, "Si85": 0.08, "Si102": 0.06, "Si93": 0.05}}], "included_correction_for_periodic_images_eV": 0.0, "near_atoms_angstrom": {"Si94": [-0.83, 1.12, 0.61], "Si77": [-0.35, 0.61, -1.61], "Si95": [-1.5, -1.06, 1.48], "Si80": [1.37, -1.18, -1.76], "H108": [1.85, 0.91, 2.5], "Si97": [2.98, 0.96, 1.53], "Si87": [-2.48, -2.54, -0.16], "Si69": [-2.32, -0.07, -2.87], "Si83": [2.67, -2.57, -0.23], "Si104": [-0.16, -2.66, 2.68], "Si85": [-2.67, 2.7, 0.23], "Si70": [0.29, 2.55, -2.86], "Si102": [-0.59, 2.6, 2.79], "O107": [-1.52, 1.32, 3.42], "Si81": [2.98, 2.63, -0.19], "Si72": [0.2, -2.81, -2.96], "Si101": [-2.84, 0.28, 2.97], "Si65": [3.0, -0.01, -2.97], "Si91": [4.05, -1.11, 1.0], "Si78": [1.5, 3.97, -1.43], "Si90": [-4.22, 1.38, 1.39], "Si93": [-1.43, 4.3, 1.39], "Si73": [4.37, 1.37, -1.62], "Si74": [-3.79, 3.97, -1.5], "Si98": [4.76, 2.28, 2.32], "Si89": [4.25, 4.18, 1.06], "O164": [2.38, 0.81, 7.79], "O236": [1.84, 3.02, 9.21], "Al132": [2.98, 1.59, 9.36], "O201": [2.48, -0.18, 9.98], "O178": [4.74, 0.91, 9.09], "O198": [3.7, 1.9, 11.12]}}, "change of HSE06's formation energy in a cell of twice the area, eV": 0.26, "higher_forms_without_the_electronic_search": {"r²SCAN": [{"eV_higher": 0.7, "net_spin_moment_mu_B": 0}, {"eV_higher": 0.73, "net_spin_moment_mu_B": 0}]}}, {"charge": "−1", "formation_energy_eV": {"HSE06": 4.91, "HISS": 5.57, "r²SCAN": 4.46}, "in_HSE06": {"net_spin_moment_mu_B": 1, "atoms": [{"atom": "Si77", "bonds_angstrom": {"Si70": 2.401, "Si85": 2.414, "Si69": 2.536}, "bond_angles_degrees": [94.6, 98.0, 107.8], "iao_charge": 0.07, "iao_charge_in_the_clean_stack": 0.0}, {"atom": "Si94", "bonds_angstrom": {"Si81": 2.393, "Si97": 2.4, "Si102": 2.506}, "bond_angles_degrees": [83.8, 105.2, 117.4], "iao_charge": -0.08, "iao_charge_in_the_clean_stack": -0.1}, {"atom": "Si80", "bonds_angstrom": {"Si72": 2.328, "Si83": 2.343, "Si65": 2.349}, "bond_angles_degrees": [108.0, 111.6, 111.7], "iao_charge": -0.05, "iao_charge_in_the_clean_stack": 0.01}, {"atom": "Si95", "bonds_angstrom": {"Si101": 2.368, "Si104": 2.368, "Si87": 2.374}, "bond_angles_degrees": [101.2, 108.1, 115.3], "iao_charge": -0.4, "iao_charge_in_the_clean_stack": -0.14}], "distances_across_the_defect_angstrom": {"Si77–Si94": 2.69, "Si77–Si95": 3.59, "Si94–Si95": 3.6, "Si77–Si80": 3.69, "Si94–Si80": 3.75, "Si80–Si95": 4.03}, "largest_move_of_a_host_atom_angstrom": {"within 5 Å": 0.57, "beyond": 0.24}, "hirshfeld_spins": {"Si80": 0.46}, "hyperfine_couplings_MHz": [{"atom": "Si80", "isotope": "Si-29", "isotropic": -291.7, "principal_values": [-408.3, -233.6, -233.1]}, {"atom": "Si94", "isotope": "Si-29", "isotropic": -33.3, "principal_values": [-41.9, -30.4, -27.7]}, {"atom": "Si59", "isotope": "Si-29", "isotropic": -27.9, "principal_values": [-37.9, -23.4, -22.5]}, {"atom": "Si95", "isotope": "Si-29", "isotropic": -30.4, "principal_values": [-33.2, -29.9, -28.0]}], "localised_orbitals": [{"eV": 0.35, "spin": "up", "filling": 1.0, "share_on_the_near_atoms": 0.63, "largest_shares": {"Si95": 0.2, "Si80": 0.08, "Si94": 0.07, "Si101": 0.04}}, {"eV": 0.41, "spin": "down", "filling": 1.0, "share_on_the_near_atoms": 0.72, "largest_shares": {"Si95": 0.35, "Si101": 0.07, "Si94": 0.05}}, {"eV": 0.42, "spin": "up", "filling": 1.0, "share_on_the_near_atoms": 0.62, "largest_shares": {"Si95": 0.18, "Si80": 0.15, "Si101": 0.05, "Si94": 0.04}}, {"eV": 1.37, "spin": "down", "filling": 0.0, "share_on_the_near_atoms": 0.6, "largest_shares": {"Si80": 0.25, "Si94": 0.07, "Si77": 0.04, "Si102": 0.04}}, {"eV": 1.58, "spin": "up", "filling": 0.0, "share_on_the_near_atoms": 0.55, "largest_shares": {"Si77": 0.18, "Si94": 0.11, "Si69": 0.08, "Si58": 0.05}}, {"eV": 1.66, "spin": "down", "filling": 0.0, "share_on_the_near_atoms": 0.37, "largest_shares": {"Si77": 0.1, "Si80": 0.06, "Si94": 0.05, "Si69": 0.04}}], "included_correction_for_periodic_images_eV": 0.05, "near_atoms_angstrom": {"Si77": [-0.9, 1.4, -1.08], "Si94": [1.01, 1.51, 0.81], "Si95": [-1.31, -1.19, 1.37], "Si80": [1.48, -1.38, -1.53], "Si97": [2.9, 0.47, 1.85], "Si69": [-2.36, 0.08, -2.69], "Si87": [-2.57, -2.56, -0.1], "O107": [-1.26, 1.26, 3.24], "Si102": [-0.28, 2.56, 2.69], "Si85": [-2.65, 2.7, -0.03], "Si101": [-2.59, 0.21, 2.79], "Si81": [2.66, 2.85, -0.27], "Si83": [2.75, -2.78, -0.14], "Si70": [0.1, 2.75, -2.79], "Si104": [-0.24, -2.83, 2.71], "Si72": [0.12, -2.73, -2.85], "Si65": [2.85, 0.02, -2.83], "H108": [2.51, 0.25, 3.28]}}, "change of HSE06's formation energy in a cell of twice the area, eV": 0.07, "higher_forms_without_the_electronic_search": {"HSE06": [{"eV_higher": 0.12, "net_spin_moment_mu_B": 1, "new_bonds_angstrom": {"O106–Al170": 1.91}, "broken_bonds_angstrom": {"Al170–O251": 2.55}}], "r²SCAN": [{"eV_higher": 0.03, "net_spin_moment_mu_B": 1}, {"eV_higher": 1.12, "net_spin_moment_mu_B": 1, "new_bonds_angstrom": {"Si95–O111": 1.95, "O106–Al170": 2.05, "Al137–O216": 2.2}}]}}, {"charge": "−2", "formation_energy_eV": {"HSE06": 5.91, "HISS": 7.05, "r²SCAN": 5.3}, "in_HSE06": {"net_spin_moment_mu_B": 0, "atoms": [{"atom": "Si77", "bonds_angstrom": {"Si94": 2.583, "Si85": 2.628}, "bond_angles_degrees": [96.7], "iao_charge": 0.12, "iao_charge_in_the_clean_stack": 0.0}, {"atom": "Si94", "bonds_angstrom": {"Si97": 2.361, "Si81": 2.369, "Si102": 2.419, "Si77": 2.583}, "bond_angles_degrees": [86.0, 102.8, 105.5, 110.8, 120.2, 132.4], "iao_charge": -0.17, "iao_charge_in_the_clean_stack": -0.1}, {"atom": "Si80", "bonds_angstrom": {"Si72": 2.355, "Si65": 2.368, "Si83": 2.454}, "bond_angles_degrees": [99.7, 100.7, 107.6], "iao_charge": -0.09, "iao_charge_in_the_clean_stack": 0.01}, {"atom": "Si95", "bonds_angstrom": {"Si87": 2.393, "Si101": 2.414, "Si104": 2.437}, "bond_angles_degrees": [100.1, 105.4, 117.6], "iao_charge": -0.25, "iao_charge_in_the_clean_stack": -0.14}, {"atom": "Si69", "bonds_angstrom": {"Si76": 2.33, "Si63": 2.361, "Si58": 2.409}, "bond_angles_degrees": [98.7, 103.0, 103.5], "iao_charge": -0.13, "iao_charge_in_the_clean_stack": 0.0}, {"atom": "Si70", "bonds_angstrom": {"Si78": 2.357, "Si62": 2.377, "Si61": 2.41}, "bond_angles_degrees": [97.9, 102.0, 105.3], "iao_charge": -0.12, "iao_charge_in_the_clean_stack": 0.0}], "distances_across_the_defect_angstrom": {"Si77–Si94": 2.58, "Si77–Si95": 2.76, "Si77–Si80": 2.77, "Si94–Si95": 3.66, "Si94–Si80": 3.69, "Si80–Si95": 3.72}, "new_bonds_angstrom": {"Si77–Si94": 2.58}, "broken_bonds_angstrom": {"Si69–Si77": 2.74, "Si70–Si77": 2.69}, "largest_move_of_a_host_atom_angstrom": {"within 5 Å": 1.18, "beyond": 0.25}, "localised_orbitals": [{"eV": 0.6, "spin": "both", "filling": 1.0, "share_on_the_near_atoms": 0.62, "largest_shares": {"Si95": 0.14, "Si70": 0.13, "Si69": 0.07, "Si94": 0.07}}, {"eV": 0.74, "spin": "both", "filling": 1.0, "share_on_the_near_atoms": 0.56, "largest_shares": {"Si80": 0.11, "Si69": 0.09, "Si85": 0.08, "Si94": 0.07}}, {"eV": 1.92, "spin": "both", "filling": 0.0, "share_on_the_near_atoms": 0.45, "largest_shares": {"Si77": 0.1, "Si80": 0.07, "Si85": 0.04, "Si69": 0.04}}], "included_correction_for_periodic_images_eV": 0.14, "near_atoms_angstrom": {"Si77": [-0.62, 0.78, -0.69], "Si95": [-1.34, -1.09, 1.21], "Si94": [1.15, 1.58, 1.01], "Si80": [1.21, -1.13, -1.49], "Si85": [-2.46, 2.55, -0.06], "Si69": [-2.36, 0.06, -2.68], "Si70": [0.05, 2.51, -2.63], "Si97": [3.04, 0.52, 1.96], "Si87": [-2.6, -2.57, -0.18], "O107": [-1.21, 1.29, 3.22], "Si83": [2.66, -2.64, -0.2], "Si104": [-0.17, -2.72, 2.6], "Si101": [-2.57, 0.3, 2.76], "Si102": [-0.19, 2.63, 2.73], "Si72": [0.12, -2.71, -2.86], "Si81": [2.7, 2.86, -0.24], "Si65": [2.81, -0.01, -2.82], "H108": [2.76, 0.27, 3.41], "Si76": [-3.92, -1.33, -1.64], "Si63": [-1.27, -1.37, -4.2], "Si62": [1.47, 1.38, -4.16], "Si78": [1.41, 4.16, -1.62], "Si58": [-3.87, 1.3, -4.1], "Si61": [-1.21, 3.97, -4.08]}}, "change of HSE06's formation energy in a cell of twice the area, eV": 0.13, "higher_forms_without_the_electronic_search": {"HSE06": [{"eV_higher": 0.15, "net_spin_moment_mu_B": 0, "new_bonds_angstrom": {"O106–Al170": 1.88}, "broken_bonds_angstrom": {"Al170–O251": 2.66}}], "r²SCAN": [{"eV_higher": 0.05, "net_spin_moment_mu_B": 0, "new_bonds_angstrom": {"O106–Al170": 1.88}, "broken_bonds_angstrom": {"Al170–O251": 2.66}}]}}, {"charge": "−3", "formation_energy_eV": {"HSE06": 7.7, "HISS": 8.97, "r²SCAN": 6.76}, "in_HSE06": {"net_spin_moment_mu_B": 1, "atoms": [{"atom": "Si77", "bonds_angstrom": {"Si70": 2.385, "Si69": 2.394, "Si85": 2.435}, "bond_angles_degrees": [99.0, 99.7, 100.5], "iao_charge": -0.07, "iao_charge_in_the_clean_stack": 0.0}, {"atom": "Si94", "bonds_angstrom": {"Si97": 2.339, "Si81": 2.372, "Si102": 2.394}, "bond_angles_degrees": [83.9, 111.2, 115.0], "iao_charge": -0.3, "iao_charge_in_the_clean_stack": -0.1}, {"atom": "Si80", "bonds_angstrom": {"Si72": 2.357, "Si65": 2.385, "Si83": 2.431}, "bond_angles_degrees": [100.9, 101.8, 104.1], "iao_charge": -0.11, "iao_charge_in_the_clean_stack": 0.01}, {"atom": "Si95", "bonds_angstrom": {"Si104": 2.345, "Si101": 2.372, "Si87": 2.385}, "bond_angles_degrees": [103.3, 108.0, 114.5], "iao_charge": -0.35, "iao_charge_in_the_clean_stack": -0.14}, {"atom": "Al170", "bonds_angstrom": {"O225": 1.731, "O233": 1.746, "O144": 1.759, "O106": 1.862}, "bond_angles_degrees": [93.3, 96.4, 101.4, 111.1, 128.2, 130.2], "iao_charge": 1.33, "iao_charge_in_the_clean_stack": 1.32}, {"atom": "O251", "bonds_angstrom": {"Al143": 1.717, "Al175": 1.937, "Al130": 1.938}, "bond_angles_degrees": [94.5, 108.5, 141.1], "iao_charge": -0.9, "iao_charge_in_the_clean_stack": -0.88}], "distances_across_the_defect_angstrom": {"Si77–Si80": 3.16, "Si77–Si94": 3.3, "Si94–Si80": 3.57, "Si94–Si95": 3.61, "Si77–Si95": 3.65, "Si80–Si95": 3.68}, "new_bonds_angstrom": {"O106–Al170": 1.86, "Al161–O233": 2.13}, "broken_bonds_angstrom": {"Al170–O251": 2.73}, "largest_move_of_a_host_atom_angstrom": {"within 5 Å": 0.4, "beyond": 0.89}, "hirshfeld_spins": {"Si77": 0.24, "Si80": 0.21, "Si83": 0.06, "Si85": 0.06}, "hyperfine_couplings_MHz": [{"atom": "Si77", "isotope": "Si-29", "isotropic": -555.5, "principal_values": [-600.9, -534.7, -531.0]}, {"atom": "Si80", "isotope": "Si-29", "isotropic": -428.1, "principal_values": [-467.8, -410.5, -406.0]}, {"atom": "Si85", "isotope": "Si-29", "isotropic": -51.5, "principal_values": [-66.2, -44.9, -43.4]}, {"atom": "Si83", "isotope": "Si-29", "isotropic": -43.4, "principal_values": [-58.0, -36.7, -35.4]}], "localised_orbitals": [{"eV": 0.99, "spin": "down", "filling": 1.0, "share_on_the_near_atoms": 0.73, "largest_shares": {"Si95": 0.31, "Si101": 0.07, "Si77": 0.07, "Si80": 0.07}}, {"eV": 1.21, "spin": "up", "filling": 1.0, "share_on_the_near_atoms": 0.69, "largest_shares": {"Si94": 0.27, "Si95": 0.09, "Si102": 0.07, "Si81": 0.05}}, {"eV": 1.26, "spin": "down", "filling": 1.0, "share_on_the_near_atoms": 0.69, "largest_shares": {"Si94": 0.28, "Si102": 0.08, "Si80": 0.05, "Si95": 0.05}}, {"eV": 1.48, "spin": "up", "filling": 1.0, "share_on_the_near_atoms": 0.65, "largest_shares": {"Si77": 0.19, "Si80": 0.17, "Si83": 0.06, "Si85": 0.06}}, {"eV": 2.13, "spin": "down", "filling": 0.0, "share_on_the_near_atoms": 0.37, "largest_shares": {"Si77": 0.1, "Si80": 0.09, "Si85": 0.04, "Si83": 0.03}}], "included_correction_for_periodic_images_eV": 0.62, "near_atoms_angstrom": {"Si77": [-1.03, 1.1, -1.33], "Si94": [1.16, 1.39, 1.12], "Si80": [1.17, -1.18, -1.37], "Si95": [-1.23, -1.3, 1.42], "Si87": [-2.55, -2.56, -0.12], "Si85": [-2.59, 2.56, -0.17], "O107": [-1.19, 1.23, 3.28], "Si83": [2.61, -2.68, -0.11], "Si101": [-2.48, 0.16, 2.81], "Si102": [-0.14, 2.54, 2.77], "Si97": [3.13, 0.54, 2.05], "Si81": [2.64, 2.76, -0.13], "Si69": [-2.55, 0.07, -2.86], "Si70": [0.02, 2.66, -2.79], "Si65": [2.74, -0.04, -2.76], "Si72": [0.1, -2.69, -2.82], "Si104": [-0.27, -2.95, 2.78], "H108": [2.94, 0.25, 3.51], "O106": [-1.37, -4.33, 3.15], "O225": [-2.72, -3.44, 5.29], "Al170": [-1.77, -4.84, 4.9], "Al175": [-2.08, -2.52, 6.78], "O233": [-2.56, 4.59, 5.44], "O144": [-0.2, -5.34, 5.49], "O251": [-2.03, -4.29, 7.56], "Al143": [-3.48, -4.53, 8.45], "Al130": [-0.95, 5.5, 8.74]}}, "change of HSE06's formation energy in a cell of twice the area, eV": -0.06}], "HSE06's levels beyond that range, without the electronic search, eV": {"+1/0": -0.46, "+2/0": -0.43, "−3/−4": 2.27}, "charges_tried_and_not_held": {"r²SCAN": {"+4": "a hole lay in the stack's own filled states, wholly or in part", "+3": "a hole lay in the stack's own filled states, wholly or in part", "−4": "an electron lay in the stack's own empty states, wholly or in part"}}, "agreement_of_the_functionals": {"formation_energies_of_one_sign": "4 of 4"}, "run_times": ["r²SCAN relaxation in our DFT code (255 atoms): 63 s on 16 vCPUs (AMD EPYC).", "search of the defect's forms with the learned potential PET-MAD, 2 runs (254 atoms): 429 to 433 s each on 16 vCPUs (AMD EPYC).", "r²SCAN single point with a search for lower states in our DFT code (255 atoms): 123 s on 16 vCPUs (AMD EPYC).", "r²SCAN rough single points on the proposed forms in our DFT code, 5 runs (254 atoms): 57 to 127 s each on 16 vCPUs (AMD EPYC 9755, Intel Xeon 6975P-C).", "r²SCAN relaxation in our DFT code, 80 runs (254 to 255 atoms): 11 to 31 s each on one H100.", "relaxations with a learned potential, and not DFT, 12 runs (254 atoms): 8 to 17 s each on one shared H100.", "r²SCAN single point with a search for lower states in our DFT code, 22 runs (254 atoms): 11 to 27 s each on one H100.", "HSE06 relaxation in our DFT code (255 atoms): 289 s on 16 vCPUs (AMD EPYC).", "HSE06 single point with a search for lower states in our DFT code (255 atoms): 433 s on 32 vCPUs (AMD EPYC).", "HSE06 relaxation in our DFT code, 18 runs (254 to 509 atoms): 16 to 89 s each on one H100.", "HSE06 single point with a search for lower states in our DFT code, 10 runs (254 atoms): 32 to 93 s each on one H100.", "HISS single point with a search for lower states in our DFT code, 4 runs (254 atoms): 48 to 49 s each on one H100.", "HISS single point with a search for lower states in our DFT code (255 atoms): 512 s on 32 vCPUs (AMD EPYC).", "TASK single point with a search for lower states in our DFT code, 4 runs (254 atoms): 11 to 13 s each on one H100.", "TASK single point with a search for lower states in our DFT code (255 atoms): 87 s on 16 vCPUs (AMD EPYC).", "HSE06 relaxation in our DFT code (510 atoms): 31 s on one H200."]}